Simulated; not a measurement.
{"material": "Mo₀.₂₅W₀.₇₅Te₂ on Bi₂Se₃", "family": "stacked monolayers of unlike semiconductors", "design": {"first": "Bi2Se3", "second": "Mo0.25W0.75Te2"}, "what": "The band offsets of one monolayer on another. The barrier for an electron is the second sheet's conduction edge less the first's, and for a hole the first's valence edge less the second's. Where a sheet's two faces are of different elements, the one named last faces the other sheet. A polar sheet's free structure may be given either way up. No sheet's stability was tested. Structures are Cartesian, in Å.", "method": "The programs are VASP 6.6.1 (our patched build r9) and our DFT code, both without spin polarisation. Each free sheet is relaxed in r²SCAN+rVV10 in VASP, within its structure type, after a rough relaxation in PBEsol. Its band edges against the vacuum are from HSE06 in VASP, plus a shift by spin–orbit coupling. Its r²SCAN edges, which are given for comparison, are also VASP's, without the coupling. For Bi₂Se₃, the spin–orbit shift is the difference between HSE06's bands with and without the coupling, in our DFT code. That sheet's bands are then interpolated onto a finer k-mesh, with the help of r²SCAN's bands with the coupling, also from our DFT code. For Mo₀.₂₅W₀.₇₅Te₂, the spin–orbit shift is from r²SCAN in VASP. A slightly strained common cell gives the spacing, the binding and the dipole that joining makes, which is added to the offsets. The stack is relaxed in r²SCAN+rVV10 in VASP, with no dipole correction, and then in our DFT code, with a dipole correction, to forces of 0.03 eV/Å. Its binding and dipole are from single points in r²SCAN+rVV10 in our DFT code, with a dipole correction and without spin–orbit coupling. The common cell stands for a twisted or incommensurate stack, on which the spacing and binding depend. The sheets' mixing of states and screening of each other are left out, as are excitons, and an alloy is one ordered cell. The check against measurements used only VASP, with spin–orbit shifts from r²SCAN, so the steps in our DFT code are untested against measurement.", "check_against_measurements": {"summary": "No barrier for electrons was scored against a measurement in this family. Five between dichalcogenides of Mo, W or Pt were missed by 0.07 eV on average (Baranowski 2017, Li 2021, Catanzaro 2023, Zhao 2024, Zhang 2025). The one that was found for another sheet, from MoS₂ into BN, is converted from two measurements for holes that disagree (Xing 2020, Huberich 2026), and the calculation is 1.3 eV under their mean. The barrier for holes failed its check, mostly through doubtful measurements that it missed by up to 2.8 eV, as from WSe₂ into SnS₂ (Zribi 2019). It was 0.4 to 0.5 eV too small into BN from three dichalcogenides (Ulstrup 2019, Sushko 2020, Magorrian 2022), and 0.4 too large from MoSe₂ into PbI₂ (Xiao 2020). From WS₂ into GaS it is 0.97 eV, against 0.58 for stoichiometric GaS and 0.92 for a sulphur-poor film (Lu 2021). The least change below is a guess from those misses. No binding energy was checked.", "properties": {"barrier for electrons": {"bar": "unchecked", "least_change_taken_as_resolved": "0.6 eV"}}, "failed": {"barrier for holes": "an error in a change of 1.12 eV, against a bar of 0.35 and 1.07 for predicting no change, mostly through three doubtful measurements among nine"}}, "warnings": ["The telluride alloy is in its prismatic form. Grown crystals with over about 8% of W are distorted semimetals instead (Rhodes et al., arXiv:1610.02480)."], "caution": "Some of these results are doubtful; see the notes after them.", "first": {"name": "Bi2Se3", "formula": "Bi2Se3", "structure_type": "five planes, like Bi₂Te₃", "edges_against_the_facing_vacuum_eV": {"r2SCAN": {"valence": -6.202, "conduction": -4.97}, "HSE06": {"valence": -6.421, "conduction": -4.964}, "HSE06_with_spin_orbit_shift": {"valence": -6.317, "conduction": -5.525}}, "edges_in_this_cell's_zone": ["0.41 Å⁻¹ from Γ", "Γ"], "gap_eV": 0.792, "least_direct_gap_eV": 1.094, "vacuum_rise_from_far_to_facing_side_eV": -0.0, "before_relaxing": {"symbols": ["Se", "Bi", "Se", "Bi", "Se"], "cell": [[4.23, 0.0, 0.0], [-2.115, 3.663287, 0.0], [0.0, 0.0, 19.64]], "positions": [[0.0, 0.0, 7.0], [0.0, 2.442192, 8.41], [2.115, 1.221096, 9.82], [0.0, 0.0, 11.23], [0.0, 2.442192, 12.64]]}, "relaxed": {"symbols": ["Se", "Bi", "Se", "Bi", "Se"], "cell": [[4.131116, 0.0, 0.0], [-2.065558, 3.577652, 0.0], [0.0, 0.0, 21.00581]], "positions": [[0.0, 0.0, 7.0], [0.0, 2.385101, 8.558279], [2.065558, 1.192551, 10.502905], [-0.0, 0.0, 12.447531], [0.0, 2.385101, 14.00581]]}}, "second": {"name": "Mo0.25W0.75Te2", "formula": "MoW3Te8", "structure_type": "trigonal prisms, with the metals ordered in a 2×2 cell", "edges_against_the_facing_vacuum_eV": {"r2SCAN": {"valence": -4.885, "conduction": -3.723}, "HSE06": {"valence": -5.062, "conduction": -3.582}, "HSE06_with_spin_orbit_shift": {"valence": -4.825, "conduction": -3.601}}, "edges_in_this_cell's_zone": ["K", "K"], "gap_eV": 1.223, "least_direct_gap_eV": 1.223, "vacuum_rise_from_far_to_facing_side_eV": -0.0, "before_relaxing": {"symbols": ["Te", "Mo", "Te", "Te", "W", "Te", "Te", "W", "Te", "Te", "W", "Te"], "cell": [[7.1788, 0.0, 0.0], [-3.5894, 6.217023, 0.0], [0.0, 0.0, 17.58497]], "positions": [[0.0, 2.072341, 7.0], [0.0, 0.0, 8.792485], [0.0, 2.072341, 10.58497], [-1.7947, 5.180853, 7.0], [-1.7947, 3.108512, 8.792485], [-1.7947, 5.180853, 10.58497], [3.5894, 2.072341, 7.0], [3.5894, 0.0, 8.792485], [3.5894, 2.072341, 10.58497], [1.7947, 5.180853, 7.0], [1.7947, 3.108512, 8.792485], [1.7947, 5.180853, 10.58497]]}, "relaxed": {"symbols": ["Te", "Mo", "Te", "Te", "W", "Te", "Te", "W", "Te", "Te", "W", "Te"], "cell": [[7.085691, 0.0, 0.0], [-3.542846, 6.136389, 0.0], [0.0, 0.0, 17.596653]], "positions": [[-0.0, 2.044153, 7.0], [-0.0, 0.0, 8.798326], [-0.0, 2.044153, 10.596653], [-1.772557, 5.114312, 7.0], [-1.767593, 3.070406, 8.798326], [-1.772557, 5.114312, 10.596653], [3.542846, 2.045463, 7.002985], [-0.0, 6.131966, 8.798326], [3.542846, 2.045463, 10.593668], [1.772557, 5.114312, 7.0], [1.767593, 3.070406, 8.798326], [1.772557, 5.114312, 10.596653]]}}, "alignment": "type III, with the conduction edge of Bi₂Se₃ 0.57 eV below the valence edge of Mo₀.₂₅W₀.₇₅Te₂", "barriers_from_first_into_second_eV": {"electron": 1.79, "hole": -1.359}, "stack": {"principal_strains": [[-0.024, -0.024], [0.0258, 0.0258]], "spacing_A": 3.541, "rigid_binding_meV_per_A2": 15.51, "rise_of_second_sheet_by_the_dipole_eV": -0.133, "before_relaxing": {"symbols": ["Se", "Bi", "Se", "Bi", "Se", "Se", "Bi", "Se", "Bi", "Se", "Se", "Bi", "Se", "Bi", "Se", "Se", "Bi", "Se", "Bi", "Se", "Se", "Bi", "Se", "Bi", "Se", "Se", "Bi", "Se", "Bi", "Se", "Se", "Bi", "Se", "Bi", "Se", "Se", "Bi", "Se", "Bi", "Se", "Se", "Bi", "Se", "Bi", "Se", "Se", "Bi", "Se", "Bi", "Se", "Se", "Bi", "Se", "Bi", "Se", "Se", "Bi", "Se", "Bi", "Se", "Se", "Bi", "Se", "Bi", "Se", "Te", "Mo", "Te", "Te", "W", "Te", "Te", "W", "Te", "Te", "W", "Te", "Te", "Mo", "Te", "Te", "W", "Te", "Te", "W", "Te", "Te", "W", "Te", "Te", "Mo", "Te", "Te", "W", "Te", "Te", "W", "Te", "Te", "W", "Te", "Te", "Mo", "Te", "Te", "W", "Te", "Te", "W", "Te", "Te", "W", "Te"], "cell": [[14.53767, 0.0, 0.0], [-7.268836, 12.589991, 0.0], [0.0, 0.0, 28.031463]], "positions": [[-3.354848, 11.62153, 7.0], [-1.677425, 10.007429, 8.558279], [-3.913989, 9.361788, 10.502905], [-3.354848, 11.62153, 12.447531], [-1.677425, 10.007429, 14.00581], [0.55914, 10.653069, 7.0], [2.236563, 9.038968, 8.558279], [-1e-06, 8.393327, 10.502905], [0.55914, 10.653069, 12.447531], [2.236563, 9.038968, 14.00581], [4.473128, 9.684608, 7.0], [6.150552, 8.070507, 8.558279], [3.913988, 7.424866, 10.502905], [4.473128, 9.684608, 12.447531], [6.150552, 8.070507, 14.00581], [8.387116, 8.716148, 7.0], [10.06454, 7.102046, 8.558279], [7.827976, 6.456405, 10.502905], [8.387116, 8.716148, 12.447531], [10.06454, 7.102046, 14.00581], [-2.236565, 7.747687, 7.0], [-0.559142, 6.133586, 8.558279], [-2.795706, 5.487944, 10.502905], [-2.236565, 7.747687, 12.447531], [-0.559142, 6.133586, 14.00581], [1.677423, 6.779226, 7.0], [3.354846, 5.165125, 8.558279], [1.118282, 4.519484, 10.502905], [1.677423, 6.779226, 12.447531], [3.354846, 5.165125, 14.00581], [5.591411, 5.810765, 7.0], [7.268834, 4.196664, 8.558279], [5.03227, 3.551023, 10.502905], [5.591411, 5.810765, 12.447531], [7.268834, 4.196664, 14.00581], [9.505399, 4.842304, 7.0], [11.182823, 3.228203, 8.558279], [8.946258, 2.582562, 10.502905], [9.505399, 4.842304, 12.447531], [11.182823, 3.228203, 14.00581], [-1.118283, 3.873843, 7.0], [0.559141, 2.259742, 8.558279], [12.860247, 1.614101, 10.502905], [-1.118283, 3.873843, 12.447531], [0.559141, 2.259742, 14.00581], [2.795705, 2.905383, 7.0], [4.473129, 1.291281, 8.558279], [2.236565, 0.64564, 10.502905], [2.795705, 2.905383, 12.447531], [4.473129, 1.291281, 14.00581], [6.709694, 1.936922, 7.0], [8.387117, 0.322821, 8.558279], [-1.118283, 12.26717, 10.502905], [6.709694, 1.936922, 12.447531], [8.387117, 0.322821, 14.00581], [10.623682, 0.968461, 7.0], [5.032269, 11.944351, 8.558279], [2.795705, 11.298709, 10.502905], [10.623682, 0.968461, 12.447531], [5.032269, 11.944351, 14.00581], [0.0, 0.0, 7.0], [-5.591413, 10.97589, 8.558279], [6.709693, 10.330249, 10.502905], [0.0, 0.0, 12.447531], [-5.591413, 10.97589, 14.00581], [-1.508373, 5.416501, 21.031463], [-3.324418, 6.464995, 19.233137], [-1.508373, 5.416501, 17.43481], [2.128371, 5.416501, 21.031463], [0.31, 6.460458, 19.233137], [2.128371, 5.416501, 17.43481], [11.213252, 2.268331, 21.028478], [2.123279, 3.319766, 19.233137], [11.213252, 2.268331, 17.437795], [0.309999, 2.266988, 21.031463], [-1.50328, 3.319766, 19.233137], [0.309999, 2.266988, 17.43481], [5.760462, 5.416501, 21.031463], [3.944417, 6.464995, 19.233137], [5.760462, 5.416501, 17.43481], [9.397206, 5.416501, 21.031463], [7.578835, 6.460458, 19.233137], [9.397206, 5.416501, 17.43481], [3.944417, 2.268331, 21.028478], [9.392114, 3.319766, 19.233137], [3.944417, 2.268331, 17.437795], [7.578834, 2.266988, 21.031463], [5.765555, 3.319766, 19.233137], [7.578834, 2.266988, 17.43481], [-5.142791, 11.711497, 21.031463], [0.31, 0.17, 19.233137], [-5.142791, 11.711497, 17.43481], [-1.506047, 11.711497, 21.031463], [-3.324419, 12.755454, 19.233137], [-1.506047, 11.711497, 17.43481], [7.578834, 8.563327, 21.028478], [-1.511139, 9.614761, 19.233137], [7.578834, 8.563327, 17.437795], [-3.324419, 8.561983, 21.031463], [-5.137698, 9.614761, 19.233137], [-3.324419, 8.561983, 17.43481], [2.126044, 11.711497, 21.031463], [7.578835, 0.17, 19.233137], [2.126044, 11.711497, 17.43481], [5.762788, 11.711497, 21.031463], [3.944416, 12.755454, 19.233137], [5.762788, 11.711497, 17.43481], [0.309999, 8.563327, 21.028478], [5.757696, 9.614761, 19.233137], [0.309999, 8.563327, 17.437795], [3.944416, 8.561983, 21.031463], [2.131137, 9.614761, 19.233137], [3.944416, 8.561983, 17.43481]]}, "relaxed": {"symbols": ["Se", "Bi", "Se", "Bi", "Se", "Se", "Bi", "Se", "Bi", "Se", "Se", "Bi", "Se", "Bi", "Se", "Se", "Bi", "Se", "Bi", "Se", "Se", "Bi", "Se", "Bi", "Se", "Se", "Bi", "Se", "Bi", "Se", "Se", "Bi", "Se", "Bi", "Se", "Se", "Bi", "Se", "Bi", "Se", "Se", "Bi", "Se", "Bi", "Se", "Se", "Bi", "Se", "Bi", "Se", "Se", "Bi", "Se", "Bi", "Se", "Se", "Bi", "Se", "Bi", "Se", "Se", "Bi", "Se", "Bi", "Se", "Te", "Mo", "Te", "Te", "W", "Te", "Te", "W", "Te", "Te", "W", "Te", "Te", "Mo", "Te", "Te", "W", "Te", "Te", "W", "Te", "Te", "W", "Te", "Te", "Mo", "Te", "Te", "W", "Te", "Te", "W", "Te", "Te", "W", "Te", "Te", "Mo", "Te", "Te", "W", "Te", "Te", "W", "Te", "Te", "W", "Te"], "cell": [[14.53767, 0.0, 0.0], [-7.268836, 12.589991, 0.0], [0.0, 0.0, 28.271516]], "positions": [[-3.382479, 11.588126, 7.012349], [-1.705815, 9.979619, 8.619426], [-3.946604, 9.321916, 10.596863], [-3.384063, 11.579607, 12.577198], [-1.708352, 9.970937, 14.210164], [0.526448, 10.627288, 7.015251], [2.207563, 9.01336, 8.61701], [-0.023215, 8.368847, 10.613791], [0.527429, 10.628802, 12.60104], [2.210828, 9.020112, 14.206863], [4.435983, 9.668321, 7.005897], [6.120564, 8.038858, 8.604522], [3.894984, 7.400857, 10.586056], [4.433719, 9.658282, 12.576897], [6.10832, 8.039174, 14.19433], [8.361606, 8.692565, 6.99821], [10.0316, 7.074849, 8.607803], [7.795998, 6.427819, 10.562258], [8.34858, 8.681492, 12.572268], [10.031268, 7.081308, 14.198096], [-2.255033, 7.723067, 7.009577], [-0.587214, 6.113353, 8.615636], [-2.827331, 5.467024, 10.591338], [-2.261491, 7.725177, 12.589461], [-0.561016, 6.116353, 14.184212], [1.648544, 6.760495, 7.010573], [3.333719, 5.141682, 8.60965], [1.102534, 4.498919, 10.601531], [1.661408, 6.758348, 12.582154], [3.351143, 5.125249, 14.183911], [5.558143, 5.786825, 6.993183], [7.239422, 4.173563, 8.605783], [5.010527, 3.527352, 10.578816], [5.567379, 5.781789, 12.580263], [7.243153, 4.175116, 14.202534], [9.480896, 4.814084, 6.996402], [11.146089, 3.209453, 8.611129], [8.906228, 2.568185, 10.584083], [9.472144, 4.828894, 12.577394], [11.154688, 3.234924, 14.169822], [-1.142167, 3.849972, 7.013184], [0.532197, 2.235687, 8.612076], [12.823974, 1.594427, 10.603429], [-1.142301, 3.860731, 12.551435], [0.538104, 2.228554, 14.141232], [2.764296, 2.875629, 7.009542], [4.450112, 1.264506, 8.613126], [2.209114, 0.609582, 10.603496], [2.779075, 2.871755, 12.55419], [4.446327, 1.2399, 14.182241], [6.674576, 1.901265, 7.002967], [8.353508, 0.30029, 8.616944], [-1.151653, 12.239626, 10.608625], [6.681696, 1.910051, 12.585976], [8.34836, 0.311989, 14.202154], [10.58858, 0.942986, 7.011011], [4.996239, 11.916393, 8.612046], [2.758817, 11.279665, 10.608162], [10.582191, 0.955119, 12.56655], [4.978574, 11.933261, 14.164671], [-0.031407, -0.024512, 7.013567], [-5.620967, 10.941251, 8.610346], [6.674443, 10.295285, 10.590155], [-0.03747, -0.032814, 12.542338], [-5.64412, 10.926673, 14.170352], [-1.4853, 5.460385, 21.260103], [-3.295073, 6.501008, 19.479385], [-1.485735, 5.427931, 17.736292], [2.159516, 5.470528, 21.256067], [0.33078, 6.495816, 19.48891], [2.140733, 5.449331, 17.731415], [11.235687, 2.289268, 21.260927], [2.154938, 3.366791, 19.513179], [11.26331, 2.275801, 17.748994], [0.347977, 2.310513, 21.286433], [-1.474212, 3.349518, 19.519307], [0.340961, 2.302331, 17.772747], [5.804081, 5.457469, 21.233701], [3.978474, 6.500461, 19.476214], [5.794599, 5.457215, 17.701678], [9.426985, 5.446951, 21.23662], [7.620437, 6.493401, 19.465721], [9.435851, 5.435474, 17.706005], [3.996868, 2.318962, 21.253232], [9.428406, 3.345473, 19.480291], [3.967109, 2.326076, 17.738455], [7.615713, 2.299713, 21.238093], [5.809848, 3.363534, 19.47445], [7.619948, 2.299552, 17.706196], [-5.07809, 11.745185, 21.266964], [0.359194, 0.20594, 19.527394], [-5.09434, 11.77354, 17.745419], [-1.454892, 11.747961, 21.24244], [3.996199, 0.2154, 19.49467], [-1.468009, 11.761546, 17.709884], [7.631499, 8.589237, 21.237663], [-1.472932, 9.658122, 19.470999], [7.635657, 8.609054, 17.717976], [-3.278063, 8.601702, 21.240877], [-5.086288, 9.659105, 19.485388], [-3.286159, 8.604378, 17.709179], [2.161167, 11.728703, 21.246245], [7.626621, 0.201705, 19.473401], [2.186168, 11.733523, 17.716191], [5.805189, 11.725848, 21.271989], [11.259783, 0.179173, 19.503707], [5.829484, 11.745097, 17.752297], [0.342775, 8.604399, 21.235674], [5.806136, 9.640729, 19.488787], [0.340696, 8.591082, 17.712068], [3.983359, 8.592162, 21.242104], [2.172137, 9.639494, 19.474058], [3.994088, 8.596984, 17.71171]]}}, "notes_on_the_results": {"warnings": ["Whatever its alignment is said to be, the junction has next to no gap, by HSE06's or r²SCAN's edges or at the k-points of the strained stack. Electrons can then cross between the sheets, which the stack's coarse k-mesh counts badly, so the dipole, the barriers and the type of alignment are unreliable."]}, "run_times": ["HSE06 bands of a free sheet in our DFT code, on 12×12 k-points (5 atoms): 28 s on 16 vCPUs (Intel Xeon).", "HSE06 bands of a free sheet with spin–orbit coupling in our DFT code, on 12×12 k-points (5 atoms): 960 s on 16 vCPUs (Intel Xeon).", "r²SCAN bands of a free sheet with spin–orbit coupling in our DFT code, on 24×24 k-points (5 atoms): 79 s on 16 vCPUs (Intel Xeon).", "relaxation in r²SCAN+rVV10, in our DFT code (113 atoms): 278 s on 16 vCPUs (Intel Xeon).", "single point in r²SCAN+rVV10, in our DFT code, 3 runs (48 to 113 atoms): 37 to 129 s each on 16 vCPUs (AMD EPYC, Intel Xeon)."]}